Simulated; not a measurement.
{"material": "amorphous SiO₂/largely crystalline HfO₂ with an oxide layer of Ge, at 3.6×10¹⁴ cations/cm²", "family": "thinner and thicker dipole layers between amorphous silica and largely crystalline hafnia", "design": {"dopant": "Ge", "codopant": null, "share": 50, "cations": 4}, "added_cations_1e14_per_cm2": {"Ge": 3.63}, "method": "Learned potentials made this structure. NEP89 quenched the two films, and PET-MAD relaxed them, and then, with every mass set to 25 u, melted the middle of the stack at 5000 K, held it at 3200 K for 4.5 ps, cooled it to 1400 K in 9 ps and then to 100 K, and relaxed it. r²SCAN at 500 eV (PAW, Γ point, dipole correction) then relaxed it for up to 12 steps, towards 0.12 eV/Å. Atoms tagged 0 stayed where the potentials put them, and those tagged 2 moved as one body. The undoped stacks' and crystalline oxides' values were calculated beforehand in the DFT code, with the same PAW files. A threshold shift is the vacuum step of a blank, which is the same stack with a layer of HfO₂, less this stack's. The blank's layer has as many cations as this one. What HSE06 adds to the blank is taken from a blank with eight. No cell was tested for whether bonds still join the silica to the hafnia.", "check_against_measurements": "At this dose the method failed its check. With La, Al and Y, mean shifts from the blank were 0.165 V off, where predicting no shift gives 0.166, though the three came out in the measured order. From the stack with no layer, which wasn't the check's zero, they were 0.05 V off. The measured values were interpolated or scaled from other doses, and the other elements and quantities are unchecked at this one. No measured shift was compared for Ge.", "limits": "There is no silicon channel, gate metal or fixed charge, and the layer was put at the interface by hand. The potentials have no explicit long-range electrostatics. PET-MAD's energies favour large dipoles more than r²SCAN's do, so it probably exaggerates differences between layers. The slab's free faces can set its gap. The melt's height is fixed by an assumed volume for each oxide, which the added thickness mostly repeats.", "note": "This is one small glass. Its step scatters from glass to glass by 0.6 to 1.2 V, depending on the layer, so only the mean of many is a prediction. A state's shares are as the DFT code divides it among the atoms, and another division would give other shares.", "zero_of_the_shifts": "The blank only adds HfO₂ to HfO₂, which should shift nothing, yet its vacuum step lies 0.21 ± 0.05 V from that of the stack with no layer, for an unknown cause. So the zero of these shifts is unsure by about that much, and those from the blank were mostly more negative than the measured ones.", "threshold_shift_of_all_cells_V": {"mean": 0.013, "standard_error": 0.075, "cells": 125, "mean_from_the_stack_with_no_layer": 0.232}, "r2SCAN": {"vacuum_step_hafnia_less_silica_eV": -1.806, "slab_gap_eV": 3.547, "highest_filled_state_shares": {"O": 0.95, "Si": 0.04, "Hf": 0.01, "Ge": 0.01}, "lowest_empty_state_shares": {"O": 0.49, "Si": 0.0, "Hf": 0.16, "Ge": 0.34}, "threshold_shift_V": 0.207, "largest_force_left_eV_per_angstrom": 0.095, "dopants": {"Ge": {"effective_coordination_number": 3.97, "oxygen_bond_angstrom": 1.76, "share_of_its_oxygens_on_Si": 0.27, "share_of_its_oxygens_on_Hf": 0.73}}, "Si_O_Si_bridges": 45, "oxygens_on_one_Si": 7, "O_O_bonds": 0}, "structure_from_the_learned_potentials": {"cell_angstrom": [10.5, 10.5, 28.0], "elements": "O O Si O O Si O Si Si O O O Si O O O O O O O O O O Si O O O O O Si Si O Si Si O O O O Si O O O O Si Si O Si Si Si O O Si Si O Si O O O Si O O O Si O Si O O Si O O O Si O O Hf O O O Hf O Hf O O O O O O Hf O O Hf O O O O O Hf O Hf O Hf O Hf O Hf Hf O Hf Hf Hf O Hf O O Hf O O Hf O Hf O Hf O O O O O O O O Hf Hf O Hf O O O O Hf O Hf O O O O O Ge O O Ge O Ge O O O Ge", "tags": "101110010000011110111100011001100101111000100010100000101101001000011010121221211211122112111121122211222212222121212122112212211112111222211212111111111111", "positions_angstrom": [[9.104, 1.799, 15.884], [4.267, 9.809, 8.884], [2.413, 2.759, 10.602], [0.145, 2.839, 13.707], [1.012, 2.385, 11.328], [1.011, 0.326, 6.837], [6.202, 9.382, 6.964], [9.214, 9.97, 12.607], [4.406, 6.244, 7.306], [1.91, 1.123, 5.735], [3.037, 5.492, 7.696], [6.726, 3.792, 5.276], [10.164, 8.204, 6.724], [1.244, 6.58, 9.932], [9.41, 1.01, 12.197], [0.268, 9.438, 12.702], [9.017, 3.403, 11.518], [7.624, 4.59, 7.694], [2.118, 9.611, 10.616], [1.042, 2.755, 16.645], [5.095, 3.279, 13.465], [2.975, 1.409, 9.904], [8.337, 10.475, 7.954], [10.288, 6.881, 9.266], [7.386, 8.302, 9.003], [2.037, 3.866, 9.463], [8.338, 9.244, 11.454], [5.408, 3.419, 7.558], [9.9, 5.67, 8.26], [1.718, 9.118, 12.075], [4.3, 9.826, 13.458], [10.489, 1.35, 7.542], [3.357, 1.663, 6.262], [2.329, 6.524, 11.139], [8.288, 2.269, 6.622], [3.639, 3.139, 11.6], [3.814, 7.168, 10.785], [3.34, 4.642, 14.276], [7.825, 7.991, 10.538], [9.252, 4.658, 5.772], [2.946, 2.609, 7.543], [0.332, 9.541, 6.111], [2.64, 9.659, 13.327], [2.288, 4.052, 7.871], [7.985, 3.82, 6.304], [8.599, 2.178, 9.258], [7.823, 2.85, 10.537], [4.647, 9.438, 7.343], [2.83, 10.415, 9.382], [0.233, 6.815, 6.089], [1.908, 10.267, 8.061], [6.268, 4.406, 8.547], [8.918, 1.454, 7.861], [4.84, 5.424, 5.94], [3.822, 4.421, 12.697], [10.433, 8.205, 8.338], [1.742, 7.54, 12.252], [6.762, 3.991, 10.011], [7.622, 9.087, 7.618], [9.14, 7.029, 10.403], [4.16, 0.255, 6.49], [5.475, 5.844, 8.514], [10.165, 2.444, 12.208], [4.175, 7.852, 7.096], [10.364, 5.351, 6.727], [8.543, 8.26, 6.565], [1.026, 4.237, 6.87], [5.052, 7.13, 11.879], [4.734, 0.458, 12.388], [4.233, 2.712, 5.346], [6.8, 1.862, 11.302], [5.255, 3.833, 5.961], [5.24, 7.387, 19.014], [6.595, 0.695, 22.664], [6.813, 2.327, 18.604], [6.598, 4.195, 22.674], [1.344, 0.693, 22.664], [5.167, 9.27, 17.315], [2.639, 9.436, 22.295], [0.24, 9.12, 16.948], [6.5, 5.9, 18.532], [9.365, 2.443, 20.905], [5.324, 0.792, 19.04], [4.979, 5.634, 12.49], [2.056, 5.644, 16.733], [9.036, 7.695, 22.716], [6.643, 5.942, 20.712], [4.822, 4.166, 15.502], [5.626, 4.156, 19.092], [6.64, 9.445, 20.707], [1.254, 6.053, 18.618], [0.318, 0.701, 19.032], [9.73, 4.587, 15.391], [7.785, 7.82, 18.919], [6.644, 2.452, 20.71], [1.011, 0.525, 15.063], [1.408, 2.248, 18.494], [1.392, 5.939, 20.712], [2.642, 2.439, 22.298], [6.596, 7.696, 22.665], [6.801, 9.709, 18.582], [7.96, 0.782, 18.961], [7.891, 9.442, 22.29], [4.112, 9.438, 20.905], [10.478, 0.693, 21.19], [7.892, 2.441, 22.294], [7.932, 9.377, 16.828], [7.892, 5.942, 22.297], [2.64, 5.937, 22.3], [10.477, 7.692, 21.191], [3.785, 7.689, 22.722], [4.069, 7.599, 17.255], [3.79, 4.187, 22.724], [6.857, 1.26, 13.978], [5.226, 7.689, 21.194], [0.09, 7.787, 19.102], [4.114, 5.94, 20.911], [7.795, 0.453, 15.442], [1.343, 7.689, 22.667], [10.481, 4.192, 21.195], [6.833, 4.111, 15.374], [1.437, 9.473, 18.531], [9.036, 0.69, 22.715], [9.363, 9.443, 20.899], [7.939, 3.964, 17.908], [3.784, 0.684, 22.718], [1.394, 2.449, 20.711], [0.339, 7.205, 14.922], [0.738, 4.136, 19.049], [2.672, 0.578, 17.999], [1.161, 9.074, 15.081], [5.231, 4.192, 21.198], [2.479, 5.154, 11.923], [4.425, 0.679, 16.803], [2.771, 8.634, 16.082], [4.116, 2.442, 20.911], [1.39, 9.44, 20.708], [9.04, 4.19, 22.718], [5.226, 0.69, 21.192], [5.016, 5.841, 16.848], [9.082, 7.842, 17.479], [1.347, 4.192, 22.672], [8.743, 9.722, 14.122], [9.364, 5.942, 20.908], [10.176, 6.099, 17.386], [4.856, 8.343, 13.012], [8.189, 4.653, 16.281], [4.54, 10.41, 14.944], [2.591, 7.702, 18.612], [5.799, 1.828, 12.738], [7.745, 6.33, 16.812], [0.524, 5.744, 15.819], [4.18, 2.665, 16.573], [6.424, 1.198, 16.847], [6.525, 7.346, 11.237], [0.218, 2.051, 15.274]]}, "structure_after_r2SCAN": {"cell_angstrom": [10.5, 10.5, 28.0], "elements": "O O Si O O Si O Si Si O O O Si O O O O O O O O O O Si O O O O O Si Si O Si Si O O O O Si O O O O Si Si O Si Si Si O O Si Si O Si O O O Si O O O Si O Si O O Si O O O Si O O Hf O O O Hf O Hf O O O O O O Hf O O Hf O O O O O Hf O Hf O Hf O Hf O Hf Hf O Hf Hf Hf O Hf O O Hf O O Hf O Hf O Hf O O O O O O O O Hf Hf O Hf O O O O Hf O Hf O O O O O Ge O O Ge O Ge O O O Ge", "tags": "101110010000011110111100011001100101111000100010100000101101001000011010121221211211122112111121122211222212222121212122112212211112111222211212111111111111", "positions_angstrom": [[8.925, 1.67, 15.767], [4.267, 9.809, 8.884], [2.339, 2.711, 10.559], [0.109, 2.765, 13.624], [0.918, 2.339, 11.236], [1.011, 0.326, 6.837], [6.202, 9.382, 6.964], [9.177, 9.877, 12.579], [4.406, 6.244, 7.306], [1.91, 1.123, 5.735], [3.037, 5.492, 7.696], [6.726, 3.792, 5.276], [10.164, 8.204, 6.724], [1.24, 6.557, 9.897], [9.389, 0.908, 12.163], [0.201, 9.264, 12.556], [8.909, 3.322, 11.548], [7.624, 4.59, 7.694], [2.119, 9.512, 10.568], [0.862, 2.671, 16.52], [5.065, 3.111, 13.398], [2.912, 1.367, 9.881], [8.337, 10.475, 7.954], [10.288, 6.881, 9.266], [7.386, 8.302, 9.003], [2.005, 3.851, 9.449], [8.201, 9.175, 11.506], [5.408, 3.419, 7.558], [9.9, 5.67, 8.26], [1.692, 9.007, 12.009], [4.204, 9.702, 13.357], [10.489, 1.35, 7.542], [3.357, 1.663, 6.262], [2.331, 6.435, 11.076], [8.288, 2.269, 6.622], [3.584, 3.037, 11.552], [3.82, 7.026, 10.688], [3.225, 4.455, 14.17], [7.787, 7.931, 10.53], [9.252, 4.658, 5.772], [2.946, 2.609, 7.543], [0.332, 9.541, 6.111], [2.544, 9.581, 13.277], [2.288, 4.052, 7.871], [7.985, 3.82, 6.304], [8.599, 2.178, 9.258], [7.756, 2.8, 10.512], [4.647, 9.438, 7.343], [2.822, 10.375, 9.375], [0.233, 6.815, 6.089], [1.908, 10.267, 8.061], [6.268, 4.406, 8.547], [8.918, 1.454, 7.861], [4.84, 5.424, 5.94], [3.765, 4.312, 12.62], [10.433, 8.205, 8.338], [1.802, 7.441, 12.222], [6.736, 3.981, 10.013], [7.622, 9.087, 7.618], [9.145, 7.032, 10.407], [4.16, 0.255, 6.49], [5.475, 5.844, 8.514], [10.097, 2.368, 12.146], [4.175, 7.852, 7.096], [10.364, 5.351, 6.727], [8.543, 8.26, 6.565], [1.026, 4.237, 6.87], [5.026, 7.001, 11.808], [4.617, 0.338, 12.281], [4.233, 2.712, 5.346], [6.708, 1.771, 11.182], [5.255, 3.833, 5.961], [4.903, 7.126, 18.832], [6.274, 0.467, 22.455], [6.567, 2.135, 18.407], [6.277, 3.966, 22.465], [1.023, 0.465, 22.456], [4.854, 9.03, 17.203], [2.318, 9.207, 22.086], [-0.164, 8.965, 16.745], [6.203, 5.678, 18.322], [9.044, 2.215, 20.696], [5.042, 0.585, 18.828], [4.932, 5.517, 12.456], [1.834, 5.536, 16.556], [8.716, 7.467, 22.508], [6.322, 5.713, 20.503], [4.652, 3.93, 15.423], [5.335, 3.926, 18.867], [6.319, 9.217, 20.498], [0.942, 5.831, 18.426], [0.019, 0.462, 18.812], [9.513, 4.408, 15.2], [7.458, 7.593, 18.737], [6.323, 2.223, 20.501], [0.848, 0.437, 14.953], [1.117, 2.018, 18.353], [1.071, 5.711, 20.503], [2.321, 2.211, 22.089], [6.275, 7.468, 22.457], [6.52, 9.507, 18.394], [7.686, 0.567, 18.792], [7.57, 9.213, 22.082], [3.791, 9.209, 20.696], [10.157, 0.465, 20.982], [7.571, 2.213, 22.086], [7.61, 9.143, 16.635], [7.571, 5.714, 22.088], [2.32, 5.709, 22.091], [10.156, 7.464, 20.982], [3.464, 7.461, 22.513], [3.733, 7.383, 17.134], [3.469, 3.959, 22.515], [6.818, 0.93, 13.75], [4.905, 7.461, 20.986], [-0.225, 7.569, 18.883], [3.793, 5.711, 20.703], [7.636, 0.283, 15.355], [1.023, 7.461, 22.458], [10.16, 3.964, 20.986], [6.655, 3.774, 15.408], [1.167, 9.243, 18.251], [8.716, 0.461, 22.507], [9.042, 9.215, 20.69], [7.772, 3.783, 17.854], [3.464, 0.456, 22.509], [1.073, 2.221, 20.502], [0.207, 7.026, 14.676], [0.396, 3.929, 18.87], [2.397, 0.417, 17.897], [0.801, 8.988, 14.941], [4.91, 3.963, 20.99], [2.441, 5.054, 11.839], [4.15, 0.451, 16.709], [2.344, 8.68, 16.209], [3.796, 2.214, 20.702], [1.069, 9.212, 20.499], [8.719, 3.962, 22.509], [4.905, 0.461, 20.983], [4.76, 5.66, 16.673], [8.767, 7.621, 17.309], [1.026, 3.964, 22.464], [8.89, 9.607, 14.154], [9.044, 5.714, 20.699], [9.917, 5.916, 17.132], [4.779, 8.228, 12.907], [8.037, 4.421, 16.203], [4.456, 10.209, 14.853], [2.29, 7.454, 18.516], [5.724, 1.67, 12.625], [7.487, 6.092, 16.63], [0.314, 5.583, 15.596], [3.964, 2.436, 16.459], [6.196, 0.972, 16.682], [6.509, 7.206, 11.19], [0.046, 1.958, 15.168]]}, "run_times": ["melt and quench of 2 cells with the learned potential PET-MAD, 64 runs (156 atoms): 2,518 to 5,607 s each on 4 vCPUs (AMD EPYC, Intel Xeon).", "r²SCAN relaxation, 128 runs (156 atoms): 89 to 1,239 s each on 16 vCPUs (AMD EPYC, Intel Xeon).", "HSE06 single point, 3 runs (156 atoms): 444 to 1,556 s each on 16 vCPUs (AMD EPYC, Intel Xeon)."]}